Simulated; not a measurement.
{"formula": "HfV2Pd9", "space_group": "P4/mmm", "property": "magnetic ground state among collinear orders", "method": {"name": "r²SCAN", "program": "dft", "known_error": "On metals of V to Ni other than oxides and halides in our tests, it told rightly whether a magnet has a net moment or is an antiferromagnet in 82 of 96, made strong magnets' net moments 14% too large on average, and gave moments to 13 of 22 that have no magnetic order. Its competing phases and elements may have used any of our builds. Put on one zero, their energies agreed within 0.13 meV per atom in nine of ten, but about one magnetic run in fifty ended in another state."}, "notes": ["The moments are spins alone, and a site's is that within a sphere whose radius is about 0.4 of its atom's shortest bond.", "The values with spin–orbit coupling rest on a further run, with no atom moved and the spins started along c. All the others leave it out.", "Plain r²SCAN's moments in the antiferromagnetic metals that we tested were about right where the measured ones are large, but 1 to 2 μB too high where those are about 2 μB or less. Plain r²SCAN also gives moments, small or large, to many metals that have no magnetic order."], "caution": "Some of these results are doubtful; see the notes after them.", "structure": {"cell": {"a": 3.924, "c": 11.714}, "sites": [["Hf", "1a", 0, 0, 0], ["V", "2g", 0, 0, 0.3397], ["Pd", "1c", 0.5, 0.5, 0], ["Pd", "2e", 0, 0.5, 0.5], ["Pd", "2h", 0.5, 0.5, 0.3348], ["Pd", "4i", 0, 0.5, 0.1709]], "relaxed_in": "r²SCAN", "starting_structure": "a calculated one from the Alexandria database"}, "values": {"magnetic_order": "antiferromagnetic", "kind_of_order_is_decided_in_this_method": true, "net_moment_μB_per_formula_unit": 0.0, "site_moments_μB": {"V": [1.87, -1.87]}, "with_spin_orbit": {"sizes_of_spin_moments_μB": {"V": 1.87}}, "without_it_on_the_same_k_points": {"sizes_of_spin_moments_μB": {"V": 1.87}}, "list_of_orders": [{"order": "the ground state's order (spins opposed in all of the V–V pairs at 3.76 Å, all at 3.92 Å and all at 7.96 Å)", "energy_meV_per_magnetic_atom": -66}, {"order": "spins opposed in all of the V–V pairs at 3.76 Å, all at 3.92 Å and none at 7.96 Å", "energy_meV_per_magnetic_atom": -60}, {"order": "spins opposed in none of the V–V pairs at 3.76 Å, none at 3.92 Å and all at 7.96 Å", "energy_meV_per_magnetic_atom": -45}, {"order": "spins opposed in none of the V–V pairs at 3.76 Å, half at 3.92 Å and none at 7.96 Å", "energy_meV_per_magnetic_atom": -44}, {"order": "parallel spins", "energy_meV_per_magnetic_atom": 0}]}, "ground_state": {"method": "r²SCAN", "program": "dft", "energy_above_hull_meV_per_atom": 4}, "notes_on_the_results": {"notes": ["By their coarse meshes of k-points, the list's energies can be several meV off.", "Spins are opposed in all of the V–V pairs at 3.76 Å and in all at 3.92 Å.", "This is the lowest state found from 13 collinear starts. The list's distances and energies, per V, are from rougher runs with fewer k-points, on the structure relaxed from parallel spins. With the full k-points, and relaxed only where that promised a gain, this state lies 71 meV per V below parallel spins. Relaxing this order promised next to no gain, so its structure is the one to which the parallel start relaxed. The list leaves out further states, from −42 up."]}}